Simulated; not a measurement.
{"formula": "La2CoCu", "space_group": "P4/mmm", "property": "plasma frequency and Fermi velocity", "method": {"name": "r²SCAN", "program": "The DFT code and BoltzTraP2 26.3.1", "known_error": "In our tests on 28 metals, its plasma frequencies missed the measured ones by 13% in the median and were mostly too high, most of all in the magnets Fe and FeSn, at 1.7 and 2.6 times the measured."}, "notes": ["BoltzTraP2 interpolated the bands from 112 irreducible k-points. The sums over the Fermi surface are at 300 K, without spin–orbit coupling. The plasma frequency is Drude's, unscreened. All electrons are taken to have one mean free path λ, which isn't calculated. Correlations that make electrons heavier are left out.", "These are the figures of the magnetic order that is given, and can change much with that order.", "The remaining notes are on the crystal's structure and ground state.", "r²SCAN puts the magnetic metals Cr, Fe and Co too low in energy beside many of their compounds, so one that has been made can seem unstable, most of all where that element is among its competing phases.", "r²SCAN can give a metal moments that are too large, or that the real one lacks, and can choose the wrong order."], "values": {"plasma_frequency_eV": 3.7, "rms_fermi_velocity_1e5_m_per_s": 4.03, "resistivity_times_mean_free_path_1e-16_ohm_m2": 15.9, "lowest_plasma_frequency_eV": 3.54, "highest_plasma_frequency_eV": 3.77, "resistivity_times_mean_free_path_along_best_axis_1e-16_ohm_m2": 14.8, "resistivity_times_mean_free_path_along_worst_axis_1e-16_ohm_m2": 18.6}, "structure": {"cell": {"a": 3.589, "c": 7.311}, "sites": [["La", "2g", 0, 0, 0.2417], ["Co", "1c", 0.5, 0.5, 0], ["Cu", "1d", 0.5, 0.5, 0.5]], "relaxed_in": "r²SCAN", "starting_structure": "a guess, made by putting other elements into a known structure and scaling its cell"}, "ground_state": {"method": "r²SCAN", "program": "dft", "energy_above_hull_meV_per_atom": 84, "magnetic_order": "antiferromagnetic"}, "notes_on_the_results": {"notes": ["The plasma frequency is 3.77 eV in the ab plane and 3.54 along c, with a root mean square of 3.70. On their own k-mesh, these sums have 0.76 states per eV and atom at the Fermi level.", "The resistivity times λ is 14.8 × 10⁻¹⁶ Ω m² in the ab plane and 18.6 along c, with a harmonic mean of 15.9."]}, "run_times": {"this_property": ["r²SCAN single point with band energies, 3 runs (8 atoms, 484 k-points, spin-polarised): from 11 s (bands at 56 k-points) to 22 s (bands at 320 k-points) on 16 vCPUs (AMD EPYC), summing to 47 s.", "BoltzTraP2, band interpolation and Boltzmann transport, 2 runs (8 atoms, 10 bands): 6 s (56 irreducible k-points) and 7 s (112 irreducible k-points) on 4 vCPUs (Intel Xeon).", "Together these used 13 vCPU-minutes."]}}